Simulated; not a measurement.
{"formula": "SrMg3Ir", "space_group": "Pm-3m", "property": "relaxed structure and formation energy", "method": {"name": "r²SCAN", "program": "dft", "known_error": "On alloys and other crystals with few anions or none in our tests, it missed measured formation enthalpies by 0.05 eV per atom and volumes by 1.5% on average. Its competing phases and elements may have used any of our builds. Put on one zero, their energies agreed within 0.13 meV per atom in nine of ten, but about one magnetic run in fifty ended in another state."}, "notes": ["A learned potential took the relaxation's first steps, and DFT finished it. No distortion of lower symmetry was looked for, except any that an order of spins or orbitals brings, so the crystal may be unstable against one.", "The values with spin–orbit coupling rest on a further run, with no atom moved. All the others leave it out.", "The hull is built from a list of measured and predicted phases of these elements, in the same method. Most of those were relaxed by a learned potential and then loosely by DFT, which in a few left the potential's cell as it was.", "In our tests the cohesive energies of 22 transition metals missed by 0.4 eV per atom on average, and a compound carries its elements' errors in proportion.", "The states at the Fermi level are averaged over about 0.1 eV.", "The formation energy is relative to fcc Sr (ferromagnetic in r²SCAN, unlike the real metal; the moments lower that metal by about 8 meV per Sr atom), hcp Mg and fcc Ir.", "Our list of phases has no other structure of this formula, so none was compared."], "values": {"formation_energy_eV_per_atom": -0.248, "energy_above_hull_meV_per_atom": 40, "cohesive_energy_eV_per_atom": 3.06, "band_gap_eV": 0.0, "states_at_fermi_level_per_eV_per_atom": 0.46, "unenhanced_sommerfeld_coefficient_mJ_per_K2_per_mol_of_atoms": 1.07, "density_g_per_cm3": 4.52, "volume_Å3_per_atom": 25.91, "magnetic_order": "none", "formation_energy_with_spin_orbit_eV_per_atom": -0.239, "band_gap_with_spin_orbit_eV": 0.0, "states_at_fermi_level_with_spin_orbit_per_eV_per_atom": 0.39, "dimensions_of_bonding": 3, "is_polar": false, "nearest_neighbours_Å": {"Mg–Ir": 2.53, "Sr–Mg": 3.58}, "neighbours": {"Sr": "12 Mg at 3.58 Å [cuboctahedron]", "Mg": "2 Ir at 2.53 Å (180° apart), 4 Sr at 3.58 Å and 8 Mg at 3.58 Å", "Ir": "6 Mg at 2.53 Å [octahedron]"}, "lowest_mixture_of_other_formulas": [{"formula": "SrMg2Ir", "space_group": "Cmcm", "share_of_atoms": 0.533, "formation_energy_eV_per_atom": -0.323, "structure_is_from": "OQMD"}, {"formula": "Mg3Ir", "space_group": "P6_3cm", "share_of_atoms": 0.267, "formation_energy_eV_per_atom": -0.35, "structure_is_from": "the Materials Project"}, {"formula": "SrMg2", "space_group": "P6_3/mmc", "share_of_atoms": 0.2, "formation_energy_eV_per_atom": -0.111, "structure_is_from": "the Materials Project"}], "energy_above_that_mixture_meV_per_atom": 40}, "structure": {"cell": {"a": 5.06}, "sites": [["Sr", "1a", 0, 0, 0], ["Mg", "3c", 0, 0.5, 0.5], ["Ir", "1b", 0.5, 0.5, 0.5]], "relaxed_in": "r²SCAN", "before_relaxation": {"source": "a calculated one from the Alexandria database", "space_group": "Pm-3m", "cell": {"a": 5.092}, "sites": [["Sr", "1a", 0, 0, 0], ["Mg", "3c", 0, 0.5, 0.5], ["Ir", "1b", 0.5, 0.5, 0.5]]}}, "notes_on_the_results": {"notes": ["No moments survive from a start with parallel spins."]}, "run_times": {"relaxation_and_ground_state": ["The learned potential PET-MAD, first guess at the structure, which DFT may not use (5 atoms): 10 s on 4 vCPUs (AMD EPYC).", "r²SCAN single point, 4 runs (5 atoms): from 7 s (256 k-points, light settings) to 11 s (256 k-points, spin-polarised, light settings) on 4 vCPUs (Intel Xeon), summing to 38 s.", "r²SCAN relaxation (5 atoms, 500 k-points, 4 steps): 11 s on 4 vCPUs (Intel Xeon).", "r²SCAN single point with band energies (5 atoms, 500 k-points, bands at 78 k-points): 15 s on 4 vCPUs (Intel Xeon).", "r²SCAN single point with density of states (5 atoms, 128 k-points, 1,024-point k-mesh for the density of states): 11 s on 4 vCPUs (Intel Xeon).", "r²SCAN+SOC single point with density of states (5 atoms, 128 k-points, 1,024-point k-mesh for the density of states): 8 s on 16 vCPUs (Intel Xeon).", "Together these used 7.8 vCPU-minutes."]}}